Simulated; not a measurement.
{"formula": "CaIn2F8", "space_group": "C2/m", "property": "effective masses", "method": {"name": "r²SCAN without spin–orbit coupling or phonons, as the bare bands' conductivity masses, averaged over each edge's carriers at 300 K", "program": "The DFT code and BoltzTraP2 26.3.1", "known_error": "We have no test on bands as narrow as its holes', whose masses depend strongly on the functional, and whose real carriers often hop as small polarons, while in our tests the electrons' masses of 12 semiconductors were 8% off HSE06's."}, "notes": ["A carrier's mass is the harmonic mean over directions.", "The distance to the next band is the least at one k-point, among the states within 0.1 eV of the edge.", "Coordinates of k are in the reciprocal axes of the conventional cell.", "The remaining notes are on the crystal's structure and ground state.", "The gap of a halide in r²SCAN is typically 25 to 35% too narrow, by our tests."], "values": {"electron_mass_mₑ": 0.59, "electron_masses_by_direction_mₑ": {"at 15° from the normal to the ab plane": 0.7, "across that direction": 0.55}, "electron_density_of_states_mass_mₑ": 0.58, "effective_density_of_conduction_states_at_300_K_per_cm3": 1.1e+19, "conduction_bottom_at": "Γ", "distance_to_the_next_conduction_band_eV": 3.31, "hole_mass_mₑ": 11, "hole_masses_by_direction_mₑ": {"at 9° from [101]": 8.1, "at 18° from [10−1]": 14, "along b": 14}, "hole_density_of_states_mass_mₑ": 21, "effective_density_of_valence_states_at_300_K_per_cm3": 2.5e+21, "valence_top_at": "near k = (0.07, 0.19, 0.18)", "distance_to_the_next_valence_band_eV": 0.0}, "structure": {"cell": {"a": 8.886, "b": 6.689, "c": 5.512, "beta": 103.21}, "sites": [["Ca", "2a", 0, 0, 0], ["In", "4i", 0.3192, 0, 0.5561], ["F", "4i", 0.1883, 0, 0.811], ["F", "4i", 0.438, 0, 0.2683], ["F", "8j", 0.1433, 0.1921, 0.3206]], "relaxed_in": "r²SCAN", "starting_structure": "a calculated one from the Alexandria database"}, "ground_state": {"method": "r²SCAN", "program": "dft", "energy_above_hull_meV_per_atom": 33, "magnetic_order": "none"}, "notes_on_the_results": {"notes": ["The valence band comes within 0.02 eV of its top at Γ too."]}, "run_times": {"this_property": ["r²SCAN single point with band energies, 2 runs (11 atoms, 60 k-points): 8 s (bands at 1 k-point) and 14 s (bands at 100 k-points) on 4 vCPUs (AMD EPYC).", "r²SCAN single point with band energies, 4 runs (11 atoms, 60 k-points): from 8 s (bands at 158 k-points) to 15 s (bands at 320 k-points) on 16 vCPUs (AMD EPYC), summing to 46 s.", "BoltzTraP2, band interpolation and Boltzmann transport (11 atoms, 8 bands, 520 irreducible k-points): 9 s on 4 vCPUs (AMD EPYC).", "Together these used 14 vCPU-minutes."]}}